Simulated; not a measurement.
{"formula": "C7H7N3OS", "space_group": "P-1", "property": "spin–orbit splittings at the band edges", "method": {"name": "r²SCAN with spin–orbit coupling", "program": "dft", "known_error": "In our tests on 11 semiconductors with no atom heavier than tellurium, r²SCAN's split-off energies were typically 5% under the measured ones (in Carrier and Wei, arXiv:cond-mat/0403409), while its gaps are usually too narrow, and its spin splittings have had only one test against measurement (Sakano et al., arXiv:1205.3005)."}, "notes": ["The bands, and so the gap, were made self-consistent with spin–orbit coupling, with no atom moved.", "The crystal has an inversion, which with time reversal keeps every level twofold, so no band's spins are split.", "Coordinates of k are in the reciprocal axes of the conventional cell.", "The remaining notes are on the crystal's structure and ground state.", "In a crystal of molecules, the gap in r²SCAN+rVV10 was typically 35 to 45% narrower than by G₀W₀ in our tests."], "values": {"r²SCAN_gap_without_the_coupling_eV": 2.96, "r²SCAN_gap_with_the_coupling_eV": 2.96, "valence_top_at": "Γ", "conduction_bottom_at": "near k = (0.04, 0.21, −0.17)", "valence_spin_splitting_meV": 0, "valence_spin_splitting_coefficient_α_eV_Å": 0, "conduction_spin_splitting_meV": 0, "conduction_spin_splitting_coefficient_α_eV_Å": 0}, "structure": {"cell": {"a": 6.873, "b": 6.963, "c": 8.825, "alpha": 69.73, "beta": 74.73, "gamma": 86.01}, "sites": [["C", "2i", 0.0652, 0.3581, 0.2774], ["C", "2i", 0.0683, 0.765, 0.4169], ["C", "2i", 0.0865, 0.253, 0.441], ["C", "2i", 0.1576, 0.0627, 0.7101], ["C", "2i", 0.2333, 0.3764, 0.1267], ["C", "2i", 0.2558, 0.6669, 0.4378], ["C", "2i", 0.2553, 0.9453, 0.8444], ["H", "2i", 0.1445, 0.897, 0.965], ["H", "2i", 0.1827, 0.4474, 0.0132], ["H", "2i", 0.2911, 0.2251, 0.1294], ["H", "2i", 0.3279, 0.8103, 0.8205], ["H", "2i", 0.3562, 0.4692, 0.1255], ["H", "2i", 0.3827, 0.4918, 0.628], ["H", "2i", 0.372, 0.0408, 0.8491], ["O", "2i", 0.4068, 0.6617, 0.3249], ["N", "2i", 0.0269, 0.8729, 0.2677], ["N", "2i", 0.1064, 0.5559, 0.7412], ["N", "2i", 0.2549, 0.5707, 0.6033], ["S", "2i", 0.2943, 0.1323, 0.4992]], "relaxed_in": "r²SCAN+rVV10", "starting_structure": "a measured one from the Crystallography Open Database"}, "ground_state": {"method": "r²SCAN+rVV10", "program": "dft", "energy_above_hull_meV_per_atom": 211, "magnetic_order": "none"}, "notes_on_the_results": {"notes": ["Without the coupling, neither edge is a threefold level that lies clear of the other bands, so no split-off energy is given."]}, "run_times": {"this_property": ["r²SCAN single point, 2 runs (38 atoms): 5 s (36 k-points) and 13 s (120 k-points) on 16 vCPUs.", "r²SCAN single point with band energies, 3 runs (38 atoms, 36 k-points): from 9 s (bands at 30 k-points) to 14 s (bands at 104 k-points) on 16 vCPUs (AMD EPYC), summing to 32 s.", "r²SCAN+SOC single point with band energies (38 atoms, 36 k-points, with a search for the band edges over many further k-points): 23 s on 16 vCPUs (AMD EPYC).", "Together these used 19 vCPU-minutes."]}}